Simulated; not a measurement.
{"formula": "RbVF3", "space_group": "Pm-3m", "property": "effective masses", "method": {"name": "r²SCAN+U without spin–orbit coupling or phonons, as the bare bands' conductivity masses, averaged over each edge's carriers at 300 K", "program": "The DFT code and BoltzTraP2 26.3.1"}, "notes": ["The distance to the next band is the least at one k-point, among the states within 0.1 eV of the edge.", "The moments are held in their order, which a real crystal may have lost at 300 K. Another order, even of nearly the same energy, can halve or double a heavy mass.", "These masses can depend strongly on the U, and with the same U two codes differed by a quarter in one of our tests. Real carriers in such a crystal may hop as small polarons, which are left out.", "The remaining notes are on the crystal's structure and ground state.", "In our tests on five chlorides and bromides, the gap in r²SCAN with a U was up to 1.5 eV too narrow. We have tested no fluoride, whose gap may be several eV too narrow.", "r²SCAN+U can choose the wrong magnetic order, or give one to a crystal that really has none."], "caution": "Some of these results are doubtful; see the notes after them.", "structure": {"cell": {"a": 4.188}, "sites": [["Rb", "1a", 0, 0, 0], ["V", "1b", 0.5, 0.5, 0.5], ["F", "3c", 0, 0.5, 0.5]], "relaxed_in": "r²SCAN+U (U = 1 eV on V)", "starting_structure": "a measured one from the Crystallography Open Database"}, "values": {"electron_mass_mₑ": 0.49, "electron_density_of_states_mass_mₑ": 0.49, "effective_density_of_conduction_states_at_300_K_per_cm3": 8.5e+18, "distance_to_the_next_conduction_band_of_its_spin_eV": 0.38, "hole_mass_mₑ": 20, "hole_density_of_states_mass_mₑ": 44, "effective_density_of_valence_states_at_300_K_per_cm3": 7.3e+21, "distance_to_the_next_valence_band_of_its_spin_eV": 0.0}, "ground_state": {"method": "r²SCAN+U", "program": "dft", "energy_above_hull_meV_per_atom": 0, "magnetic_order": "antiferromagnetic"}, "notes_on_the_results": {"notes": ["Two bands of one spin meet at the valence top.", "The magnetic cell is twice as large as the crystal's primitive cell. That folds the bands, so the next band can be the same one, brought from another wavevector."], "on_the_method": {"known_error": "We have no test on magnets or on bands as narrow as its holes', whose masses depend strongly on the functional and the U, and whose real carriers often hop as small polarons."}}, "run_times": {"this_property": ["r²SCAN+U single point with band energies, 4 runs (10 atoms, 7×7×7 k-mesh, spin-polarised): from 8 s (bands at 1 k-point) to 12 s (bands at 31 k-points) on 4 vCPUs (AMD EPYC), summing to 41 s.", "r²SCAN+U single point with band energies, 3 runs (10 atoms, 7×7×7 k-mesh, spin-polarised): from 10 s (bands at 108 k-points) to 15 s (bands at 320 k-points) on 16 vCPUs (AMD EPYC), summing to 35 s.", "BoltzTraP2, band interpolation and Boltzmann transport (10 atoms, 12 bands, 121 irreducible k-points): 11 s on 4 vCPUs (AMD EPYC).", "Together these used 13 vCPU-minutes."]}}